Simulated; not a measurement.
{"formula": "TcP3", "space_group": "Pnma", "property": "Seebeck coefficient against doping and temperature", "of": {"carriers": "holes"}, "method": {"name": "Boltzmann equation at a constant relaxation time, on r²SCAN's bands with spin–orbit coupling", "program": "The DFT code and BoltzTraP2 26.3.1", "known_error": "In our tests on 18 doped crystals with gaps under 1 eV in r²SCAN, it missed 76 measured coefficients by 24 μV/K in the median, and nine in ten by under 100. Our checks add no k-points between the lines that a note describes, so a value can occasionally be off by several times what they show, above all where many bands cross near an edge, as in a supercell."}, "notes": ["Each mass is that of one parabolic band with as many holes and the same conductivity or Seebeck coefficient. Those are of the holes alone, and count the undoped crystal's own among them.", "The values without an axis are for grains of all orientations side by side.", "While one sign of carrier conducts, the coefficient depends on how the relaxation time changes with energy, and not on its length. The second set of values has scattering in proportion to the density of states, which in doped crystals missed measurements by more, nearly always falling short, and sometimes had the wrong sign.", "Doping only moves the Fermi level in the static crystal's bands, which is crude at 10²¹ per cm³. Phonon drag and polarons are left out, and whether the crystal can be so doped or so heated isn't calculated."], "caution": "Some of these results are doubtful; see the notes after them.", "values": {"net_doping_per_cm3": [1e+18, 1e+19, 1e+20, 1e+21], "seebeck_coefficient_microvolt_per_K": {"300 K": [521, 330, 169, 58], "600 K": [76, 395, 264, 114], "900 K": [-44, 32, 277, 156]}, "seebeck_coefficient_with_scattering_by_density_of_states_microvolt_per_K": {"300 K": [401, 212, 83, 14], "600 K": [302, 328, 167, 48], "900 K": [142, 178, 214, 86]}, "seebeck_coefficient_by_axis_microvolt_per_K": {"a": {"300 K": [506, 315, 154, 34], "600 K": [147, 379, 232, 76], "900 K": [27, 91, 252, 118]}, "b": {"300 K": [537, 352, 214, 77], "600 K": [-74, 407, 312, 140], "900 K": [-150, -67, 291, 182]}, "c": {"300 K": [532, 338, 164, 61], "600 K": [138, 402, 260, 116], "900 K": [22, 94, 286, 157]}}, "conductivity_over_relaxation_time_1e18_per_ohm_m_s": {"300 K": [0.027, 0.26, 2.3, 17], "600 K": [0.096, 0.23, 2.0, 16], "900 K": [0.83, 0.85, 1.9, 15]}, "conductivity_over_relaxation_time_by_axis_1e18_per_ohm_m_s": {"a": {"300 K": [0.038, 0.36, 3.0, 16], "600 K": [0.1, 0.26, 2.2, 14], "900 K": [0.71, 0.74, 1.8, 12]}, "b": {"300 K": [0.014, 0.14, 1.3, 18], "600 K": [0.089, 0.17, 1.6, 17], "900 K": [0.99, 0.96, 1.8, 17]}, "c": {"300 K": [0.029, 0.29, 2.7, 18], "600 K": [0.097, 0.25, 2.2, 17], "900 K": [0.8, 0.83, 2.0, 16]}}, "undoped_seebeck_coefficient_microvolt_per_K": {"300 K": -28, "600 K": -40, "900 K": -53}, "undoped_seebeck_coefficient_with_scattering_by_density_of_states_microvolt_per_K": {"300 K": 581, "600 K": 256, "900 K": 137}, "undoped_seebeck_coefficient_by_axis_microvolt_per_K": {"a": {"300 K": 81, "600 K": 45, "900 K": 20}, "b": {"300 K": -291, "600 K": -199, "900 K": -158}, "c": {"300 K": 15, "600 K": 29, "900 K": 14}}, "undoped_conductivity_over_relaxation_time_1e18_per_ohm_m_s": {"300 K": 0.00028, "600 K": 0.093, "900 K": 0.83}, "undoped_conductivity_over_relaxation_time_by_axis_1e18_per_ohm_m_s": {"a": {"300 K": 0.00036, "600 K": 0.096, "900 K": 0.71}, "b": {"300 K": 0.0002, "600 K": 0.091, "900 K": 0.99}, "c": {"300 K": 0.0003, "600 K": 0.093, "900 K": 0.8}}, "undoped_carriers_of_each_sign_per_cm3": {"300 K": 5400000000000000.0, "600 K": 2.3e+18, "900 K": 2.3e+19}, "fermi_level_below_the_valence_band_top_eV": {"300 K": [-0.08, -0.02, 0.06, 0.2], "600 K": [-0.19, -0.12, 0.0, 0.18], "900 K": [-0.19, -0.17, -0.07, 0.15]}, "conductivity_mass_in_electron_masses": {"300 K": [1.0, 1.1, 1.2, 1.7], "600 K": [1.4, 1.4, 1.4, 1.8], "900 K": [1.6, 1.6, 1.6, 1.9]}, "seebeck_mass_in_electron_masses": {"300 K": [1.2, 1.3, 1.6, 2.0], "600 K": [1.7, 1.7, 1.8, 2.1], "900 K": [1.9, 1.9, 2.0, 2.2]}, "highest_power_factor_over_relaxation_time_1e10_W_per_m_K2_s": {"300 K": 7.3, "600 K": 21, "900 K": 36}, "doping_at_that_power_factor_per_cm3": {"300 K": 2e+20, "600 K": 9e+20, "900 K": 1e+21}, "seebeck_coefficient_at_that_power_factor_microvolt_per_K": {"300 K": 122, "600 K": 121, "900 K": 156}, "gap_of_these_bands_eV": 0.48}, "structure": {"cell": {"a": 15.386, "b": 3.118, "c": 5.14}, "sites": [["Tc", "4c", 0.1504, 0.25, 0.1501], ["P", "4c", 0.0127, 0.25, 0.3531], ["P", "4c", 0.2934, 0.25, 0.9788], ["P", "4c", 0.3817, 0.25, 0.322]], "relaxed_in": "r²SCAN", "starting_structure": "a calculated one from the Materials Project"}, "ground_state": {"method": "r²SCAN", "program": "dft", "energy_above_hull_meV_per_atom": 0, "magnetic_order": "none"}, "notes_on_the_results": {"notes": ["The undoped crystal's own electrons and holes change the coefficient by 10 μV/K or more up to 10¹⁹ per cm³ at 600 K and up to 10²⁰ at 900 K, and the second set's often at heavier doping and lower temperature too. Those values, of which some even have their sign reversed, hang on the gap, and on giving electrons and holes the same relaxation time. r²SCAN usually makes a gap too narrow. HSE06 gives these bands a gap of 0.90 eV.", "The bands have a gap of 0.48 eV, against a gap of 0.51 eV without spin–orbit coupling.", "The sums count the calculated bands' states within 1.2 eV of the band edges, with BoltzTraP2's limit on the Fermi function's argument (fd._FD_XMAX) set to 60. For the second set, our script finds the mean squared velocity at each energy in bins of 0.005 meV, on up to eight randomly shifted k-meshes.", "BoltzTraP2 interpolated the bands from 879 k-points that symmetry leaves distinct, and misses further points near the edges by about 1 meV. The crystal's lattice planes lie up to 15.4 Å apart, so each k-point near a band edge was put on a line of 16 across the zone, at right angles to those planes. As a check, the sums were repeated with lines of half as many, and with a Fourier series that is smoother from one line to the next, each time with other random shifts. That changes the given tables of Seebeck coefficients and conductivities by 3% or less, with a coefficient's size taken as at least 86 μV/K and at most 500.", "The undoped values hang on the gap, and the coefficient above all on the assumption that electrons and holes have the same relaxation time. At 300, 600 and 900 K the two sets disagree even in its sign, so the bands alone don't settle it. At 300 K they hold only for a perfect crystal, since a real one's defects can outnumber so few carriers.", "The highest power factor is sought among the dopings of 10¹⁷ to 10²¹ per cm³ that give the coefficient the carriers' own sign, and leave the Fermi level within 0.5 eV of the gap. At 900 K it is still rising at one of those limits.", "The remaining notes are on the crystal's structure and ground state.", "Learned potentials relaxed some other structures of this formula and put them higher, and DFT didn't calculate them, so one may still be lower.", "At its size, the gap in r²SCAN is typically 20 to 40% too narrow, by our tests, and can be under half the real one."]}, "run_times": {"this_property": ["r²SCAN+SOC single point with band energies, 3 runs (16 atoms, 80 k-points): from 28 s (bands at 41 k-points) to 68 s (bands at 123 k-points) on 16 vCPUs (Intel Xeon), summing to 2.5 min.", "r²SCAN+SOC single point with band energies, 3 runs (16 atoms, 80 k-points, bands at 208 k-points): 1.9 to 2.2 min each on 16 vCPUs (Intel Xeon), summing to 6.1 min.", "BoltzTraP2, band interpolation and Boltzmann transport, 3 runs (16 atoms, 13 bands): from 26 s (466 irreducible k-points) to 62 s (879 irreducible k-points) on 4 vCPUs (AMD EPYC), summing to 2.3 min.", "Together these used 2.5 vCPU-hours."]}}